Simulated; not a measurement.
{"formula": "Sr2Pd3Zn2", "space_group": "C2/m", "property": "orbital make-up of the electronic states", "method": {"name": "r²SCAN, with Löwdin's projections of the states", "program": "our DFT code", "known_error": "In our tests on 61 crystals, our DFT code and VASP agreed within 0.05 eV on a centre and 1 point on a share nine times in ten, but another choice of orbitals often changes a share by 10 to 60% of itself, and typically moves a centre by 0.1 eV, or by 0.3 for an early metal's d and 0.7 for a metal's p."}, "notes": ["Our DFT code projects the states on free atoms' orbitals, made orthogonal by Löwdin's method, and our own script averages over energy, so counts and shares are approximate.", "A shell's centre is the mean energy of the middle 80% of its filled states, over all its element's atoms, and its marks are the means around their 10% and 90% points. Its count includes its share of the bonds, so a formally empty shell has one too.", "In our tests against measurement (in arXiv:1505.05245 and arXiv:2007.11150), r²SCAN put the d states of Zn and Cd 1.6 to 3.2 eV too high.", "Energies are from the Fermi level, and states are counted down to −12 eV, or −17 for Zn 3d. A shell may have gaps between its marks, so its centre is a mean and needn't be a level. Weight in a distant band can pull a mark far out, and the centre too.", "Densities of states are of both spins, and are converged to about 5%, except beside narrow peaks and in dips. Those at the Fermi level are averaged over about 0.1 eV, so beside a steep edge they take in its tail.", "The empty d shell of Sr is projected on for the shares, and not for the counts.", "The d shell of Sr is wide enough to take in part of the neighbours' states, so its weight at the Fermi level can be too high."], "caution": "Some of these results are doubtful; see the notes after them.", "values": {"filled_shells": {"Pd 4d": {"electrons_per_atom": 9.6, "centre_eV": -2.77, "lower_mark_eV": -4.1, "upper_mark_eV": -1.7}, "Zn 3d": {"electrons_per_atom": 10.0, "centre_eV": -7.32, "lower_mark_eV": -7.4, "upper_mark_eV": -7.1}}, "states_at_the_fermi_level_per_eV_per_atom": 0.4, "mean_states_per_eV_per_atom_in_ranges_from_the_fermi_level": {"−1.5 to 0 eV": 0.38, "−0.3 to 0 eV": 0.41, "0 to 0.3 eV": 0.41, "0 to 1.5 eV": 0.52}, "shares_at_the_fermi_level_percent": {"Sr 4d": 36, "Pd 4d": 16, "Zn 3d": 1, "the rest": 47}, "states_at_the_fermi_level_per_eV_per_atom_of_its_element": {"Sr 4d": 0.51, "Pd 4d": 0.16, "Zn 3d": 0.009}}, "structure": {"cell": {"a": 11.117, "b": 4.183, "c": 7.224, "beta": 116.76}, "sites": [["Sr", "4i", 0.3605, 0, 0.2498], ["Pd", "2a", 0, 0, 0], ["Pd", "4i", 0.1472, 0, 0.4339], ["Zn", "4i", 0.3734, 0, 0.7844]], "relaxed_in": "r²SCAN", "starting_structure": "a calculated one from the Alexandria database"}, "ground_state": {"method": "r²SCAN", "program": "our DFT code", "energy_above_hull_meV_per_atom": 90, "magnetic_order": "none"}, "notes_on_the_results": {"notes": ["Within 1.5 eV of the Fermi level the density of states, per eV and atom and averaged over about 0.1 eV, is highest (0.72) at +1.45 eV. Within 1.5 eV of the Fermi level it is lowest (0.24) at −1.05 eV.", "The rest of the states lies in shells that aren't named, such as most elements' outer s, or in no orbital, as between the atoms. At the Fermi level it is so large that the named shells are a poor description. Most metals' empty p shells aren't projected on, so their neighbours' counts and shares take in part of that weight."]}, "run_times": {"this_property": ["Our DFT code, r²SCAN single point with density of states, 2 runs (7 atoms, 10×10×10 k-mesh, 18×18×18 k-mesh for the density of states): 54 to 57 s each on 16 vCPUs (AMD EPYC).", "Of these, the runs added for the analysis of the shells (methods run: r²SCAN) used 15 vCPU-minutes.", "Of these, the runs added for the analysis of the Fermi level (methods run: r²SCAN) used 14 vCPU-minutes.", "A calculation may also rest on runs that weren't added for it."]}}